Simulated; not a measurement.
{"material": "amorphous Hf₀.₈Y₀.₂O₁.₉ on GaN", "family": "amorphous insulators on GaN and silicon carbide", "design": {"channel": "GaN", "host": "Hf", "guest": "Y", "share": 0.2, "nitrogen": 0}, "what": "one periodic stack of amorphous Hf₀.₈Y₀.₂O₁.₉ and GaN(0001), with two interfaces", "formula": "Ga120Hf32Y8H18N120O85", "method": "Quenched from the melt with the learned potential PET-MAD, and partly relaxed in r²SCAN with the channel's inner planes held. The barriers use this stack's line-up, HSE06 edges for the channel, and dielectric-dependent PBE0 edges for the vibrating glass. The channel is two mirrored halves, whose backs are capped with hydrogen and face each other across a gap.", "check_against_measurements": {"summary": "Barriers for holes were compared with 18 photoemission values from three groups, mostly of simple oxides on GaN. A change of insulator within one group's values was 0.63 eV off, against 1.03 eV for predicting no change, but among the metal oxides alone it was hardly better than predicting no change. Barriers for electrons failed the same check (1.6 eV off, no better than no change), and oxynitrides, the interface's own dipole and the other properties are unchecked.", "properties": {"barrier for holes": {"bar": "missed, with an error in a change of 0.63 eV, where 0.5 was allowed and predicting no change gives 1.03", "least_change_taken_as_resolved": "0.65 eV"}}, "failed": {"barrier for electrons": "an error in a change of 1.63 eV, against a bar of 0.50 and 1.60 for predicting no change"}}, "known_limit": "Against 12 measured cases on GaN and SiC, ten of this method's conduction edges were within about 0.8 eV, as often high as low. MgO's was about 3 eV too low, and that of an oxide of Al and Ti 1.5 eV too high. So a change in the barrier for electrons between insulators was no better than predicting none.", "caveats": ["By our own rule, a cell is partly crystallised if its cations' strongest Bragg peak is over half a perfect crystal's. Glassy ones have 0.15 to 0.4 of it, and some lie between.", "The hybrid's gaps of these glasses can miss those of real films by about 2 eV either way. Silica's is 9.9 eV against a measured 8.9 (Afanas'ev and Stesmans, 2000), and MgO's barriers on GaN are 2.3 eV for holes and 0.1 for electrons, against a measured 1.2 and 2.8 (Supardan and colleagues, 2019)."], "against_photoemission": "This very pair wasn't compared. In the check's HfO₂ on GaN, the barrier for holes is 0.31 eV above the median of 2 series of measurements (whose values span 1.3 eV). This design may miss by another amount.", "quench_ps": 13.8, "partly_crystallised": false, "strongest_bragg_peak_of_the_cations": 0.319, "barriers_ev": {"electrons": 2.551, "holes": 0.565}, "r2scan_gap_at_one_k_point_ev": 2.195, "largest_force_left_ev_angstrom": 0.073, "structure_from_learned_potential": {"lattice_angstrom": [[9.567, 5.524, 0.0], [-9.567, 5.524, 0.0], [0.0, 0.0, 46.983]], "sites_fractional": [["Ga", 0.0016, 0.4977, 0.5958], ["Ga", 0.1681, 0.827, 0.5971], ["Ga", 0.0009, 0.9988, 0.5968], ["Ga", 0.1718, 0.3336, 0.5961], ["Ga", 0.3409, 0.6681, 0.5955], ["Ga", 0.332, 0.1615, 0.5959], ["Ga", 0.5005, 0.4977, 0.5968], ["Ga", 0.6727, 0.8307, 0.5988], ["Ga", 0.4988, 0.9988, 0.5992], ["Ga", 0.6699, 0.3337, 0.5974], ["Ga", 0.8352, 0.6655, 0.5961], ["Ga", 0.8327, 0.1611, 0.5943], ["N", 0.1697, 0.6627, 0.5829], ["N", 0.3327, 0.9951, 0.5835], ["N", 0.1668, 0.1646, 0.5828], ["N", 0.3357, 0.4994, 0.5826], ["N", 0.5079, 0.8373, 0.5845], ["N", 0.5015, 0.3305, 0.584], ["N", 0.6672, 0.6627, 0.5833], ["N", 0.8337, 0.9945, 0.5824], ["N", 0.6654, 0.165, 0.5838], ["N", 0.8359, 0.4989, 0.583], ["N", 0.0039, 0.8327, 0.5839], ["N", 0.0026, 0.3318, 0.5834], ["Ga", 0.1671, 0.6664, 0.5416], ["Ga", 0.3336, 0.9992, 0.542], ["Ga", 0.1664, 0.1661, 0.5416], ["Ga", 0.3337, 0.4998, 0.5414], ["Ga", 0.5021, 0.8349, 0.5425], ["Ga", 0.5004, 0.3332, 0.5421], ["Ga", 0.6665, 0.6665, 0.542], ["Ga", 0.8331, 0.9984, 0.5415], ["Ga", 0.6656, 0.1662, 0.5421], ["Ga", 0.8334, 0.4998, 0.5416], ["Ga", 0.0008, 0.8336, 0.5421], ["Ga", 0.0007, 0.3334, 0.5416], ["N", 0.0, 0.5, 0.5283], ["N", 0.1667, 0.8333, 0.5283], ["N", 0.0, 0.0, 0.5283], ["N", 0.1667, 0.3333, 0.5283], ["N", 0.3333, 0.6667, 0.5283], ["N", 0.3333, 0.1667, 0.5283], ["N", 0.5, 0.5, 0.5283], ["N", 0.6667, 0.8333, 0.5283], ["N", 0.5, 0.0, 0.5283], ["N", 0.6667, 0.3333, 0.5283], ["N", 0.8333, 0.6667, 0.5283], ["N", 0.8333, 0.1667, 0.5283], ["Ga", 0.0, 0.5, 0.4866], ["Ga", 0.1667, 0.8333, 0.4866], ["Ga", 0.0, 0.0, 0.4866], ["Ga", 0.1667, 0.3333, 0.4866], ["Ga", 0.3333, 0.6667, 0.4866], ["Ga", 0.3333, 0.1667, 0.4866], ["Ga", 0.5, 0.5, 0.4866], ["Ga", 0.6667, 0.8333, 0.4866], ["Ga", 0.5, 0.0, 0.4866], ["Ga", 0.6667, 0.3333, 0.4866], ["Ga", 0.8333, 0.6667, 0.4866], ["Ga", 0.8333, 0.1667, 0.4866], ["N", 0.1667, 0.6667, 0.473], ["N", 0.3333, 1.0, 0.473], ["N", 0.1667, 0.1667, 0.473], ["N", 0.3333, 0.5, 0.473], ["N", 0.5, 0.8333, 0.473], ["N", 0.5, 0.3333, 0.473], ["N", 0.6667, 0.6667, 0.473], ["N", 0.8333, 1.0, 0.473], ["N", 0.6667, 0.1667, 0.473], ["N", 0.8333, 0.5, 0.473], ["N", 0.0, 0.8333, 0.473], ["N", 1.0, 0.3333, 0.473], ["Ga", 0.1667, 0.6667, 0.4313], ["Ga", 0.3333, 1.0, 0.4313], ["Ga", 0.1667, 0.1667, 0.4313], ["Ga", 0.3333, 0.5, 0.4313], ["Ga", 0.5, 0.8333, 0.4313], ["Ga", 0.5, 0.3333, 0.4313], ["Ga", 0.6667, 0.6667, 0.4313], ["Ga", 0.8333, 1.0, 0.4313], ["Ga", 0.6667, 0.1667, 0.4313], ["Ga", 0.8333, 0.5, 0.4313], ["Ga", 0.0, 0.8333, 0.4313], ["Ga", 1.0, 0.3333, 0.4313], ["N", 0.0, 0.5, 0.4177], ["N", 0.1667, 0.8333, 0.4177], ["N", 0.0, 0.0, 0.4177], ["N", 0.1667, 0.3333, 0.4177], ["N", 0.3333, 0.6667, 0.4177], ["N", 0.3333, 0.1667, 0.4177], ["N", 0.5, 0.5, 0.4177], ["N", 0.6667, 0.8333, 0.4177], ["N", 0.5, 0.0, 0.4177], ["N", 0.6667, 0.3333, 0.4177], ["N", 0.8333, 0.6667, 0.4177], ["N", 0.8333, 0.1667, 0.4177], ["Ga", 0.0, 0.5, 0.3761], ["Ga", 0.1667, 0.8333, 0.3761], ["Ga", 0.0, 0.0, 0.3761], ["Ga", 0.1667, 0.3333, 0.3761], ["Ga", 0.3333, 0.6667, 0.3761], ["Ga", 0.3333, 0.1667, 0.3761], ["Ga", 0.5, 0.5, 0.3761], ["Ga", 0.6667, 0.8333, 0.3761], ["Ga", 0.5, 0.0, 0.3761], ["Ga", 0.6667, 0.3333, 0.3761], ["Ga", 0.8333, 0.6667, 0.3761], ["Ga", 0.8333, 0.1667, 0.3761], ["N", 0.1667, 0.6667, 0.3624], ["N", 0.3333, 1.0, 0.3624], ["N", 0.1667, 0.1667, 0.3624], ["N", 0.3333, 0.5, 0.3624], ["N", 0.5, 0.8333, 0.3624], ["N", 0.5, 0.3333, 0.3624], ["N", 0.6667, 0.6667, 0.3624], ["N", 0.8333, 1.0, 0.3624], ["N", 0.6667, 0.1667, 0.3624], ["N", 0.8333, 0.5, 0.3624], ["N", 0.0, 0.8333, 0.3624], ["N", 1.0, 0.3333, 0.3624], ["H", 0.3333, 1.0, 0.3407], ["H", 0.1667, 0.1667, 0.3407], ["H", 0.3333, 0.5, 0.3407], ["H", 0.5, 0.8333, 0.3407], ["H", 0.6667, 0.6667, 0.3407], ["H", 0.6667, 0.1667, 0.3407], ["H", 0.8333, 0.5, 0.3407], ["H", 0.0, 0.8333, 0.3407], ["H", 1.0, 0.3333, 0.3407], ["Ga", 0.997, 0.497, 0.9994], ["Ga", 0.1671, 0.8343, 0.0065], ["Ga", 0.0003, 0.003, 0.9975], ["Ga", 0.1627, 0.3293, 0.9989], ["Ga", 0.3368, 0.6659, 0.9995], ["Ga", 0.3301, 0.1669, 0.9992], ["Ga", 0.4988, 0.4974, 0.0065], ["Ga", 0.6634, 0.8314, 0.0019], ["Ga", 0.5009, 0.0011, 0.001], ["Ga", 0.6679, 0.3328, 0.0002], ["Ga", 0.8385, 0.6699, 0.9973], ["Ga", 0.831, 0.1662, 0.0015], ["N", 0.1667, 0.6653, 0.0126], ["N", 0.3319, 0.002, 0.0141], ["N", 0.1632, 0.1654, 0.0138], ["N", 0.3302, 0.495, 0.0139], ["N", 0.4967, 0.8323, 0.0145], ["N", 0.4996, 0.3305, 0.0138], ["N", 0.6693, 0.6637, 0.0133], ["N", 0.834, 0.9993, 0.0139], ["N", 0.6668, 0.1681, 0.015], ["N", 0.8339, 0.5033, 0.0133], ["N", 0.9997, 0.836, 0.0129], ["N", 0.0002, 0.3338, 0.0139], ["Ga", 0.1664, 0.6647, 0.0555], ["Ga", 0.3346, 0.0019, 0.056], ["Ga", 0.1657, 0.1664, 0.0548], ["Ga", 0.3312, 0.4987, 0.0559], ["Ga", 0.4995, 0.8334, 0.0556], ["Ga", 0.5001, 0.3314, 0.0559], ["Ga", 0.6687, 0.6674, 0.0558], ["Ga", 0.8345, 0.0008, 0.0552], ["Ga", 0.6674, 0.1671, 0.0558], ["Ga", 0.8335, 0.5007, 0.0548], ["Ga", 0.9982, 0.8342, 0.0554], ["Ga", 0.0001, 0.3332, 0.0552], ["N", 0.0, 0.5, 0.0689], ["N", 0.1667, 0.8333, 0.0689], ["N", 0.0, 0.0, 0.0689], ["N", 0.1667, 0.3333, 0.0689], ["N", 0.3333, 0.6667, 0.0689], ["N", 0.3333, 0.1667, 0.0689], ["N", 0.5, 0.5, 0.0689], ["N", 0.6667, 0.8333, 0.0689], ["N", 0.5, 0.0, 0.0689], ["N", 0.6667, 0.3333, 0.0689], ["N", 0.8333, 0.6667, 0.0689], ["N", 0.8333, 0.1667, 0.0689], ["Ga", 0.0, 0.5, 0.1106], ["Ga", 0.1667, 0.8333, 0.1106], ["Ga", 0.0, 0.0, 0.1106], ["Ga", 0.1667, 0.3333, 0.1106], ["Ga", 0.3333, 0.6667, 0.1106], ["Ga", 0.3333, 0.1667, 0.1106], ["Ga", 0.5, 0.5, 0.1106], ["Ga", 0.6667, 0.8333, 0.1106], ["Ga", 0.5, 0.0, 0.1106], ["Ga", 0.6667, 0.3333, 0.1106], ["Ga", 0.8333, 0.6667, 0.1106], ["Ga", 0.8333, 0.1667, 0.1106], ["N", 0.1667, 0.6667, 0.1242], ["N", 0.3333, 1.0, 0.1242], ["N", 0.1667, 0.1667, 0.1242], ["N", 0.3333, 0.5, 0.1242], ["N", 0.5, 0.8333, 0.1242], ["N", 0.5, 0.3333, 0.1242], ["N", 0.6667, 0.6667, 0.1242], ["N", 0.8333, 1.0, 0.1242], ["N", 0.6667, 0.1667, 0.1242], ["N", 0.8333, 0.5, 0.1242], ["N", 0.0, 0.8333, 0.1242], ["N", 1.0, 0.3333, 0.1242], ["Ga", 0.1667, 0.6667, 0.1658], ["Ga", 0.3333, 1.0, 0.1658], ["Ga", 0.1667, 0.1667, 0.1658], ["Ga", 0.3333, 0.5, 0.1658], ["Ga", 0.5, 0.8333, 0.1658], ["Ga", 0.5, 0.3333, 0.1658], ["Ga", 0.6667, 0.6667, 0.1658], ["Ga", 0.8333, 1.0, 0.1658], ["Ga", 0.6667, 0.1667, 0.1658], ["Ga", 0.8333, 0.5, 0.1658], ["Ga", 0.0, 0.8333, 0.1658], ["Ga", 1.0, 0.3333, 0.1658], ["N", 0.0, 0.5, 0.1795], ["N", 0.1667, 0.8333, 0.1795], ["N", 0.0, 0.0, 0.1795], ["N", 0.1667, 0.3333, 0.1795], ["N", 0.3333, 0.6667, 0.1795], ["N", 0.3333, 0.1667, 0.1795], ["N", 0.5, 0.5, 0.1795], ["N", 0.6667, 0.8333, 0.1795], ["N", 0.5, 0.0, 0.1795], ["N", 0.6667, 0.3333, 0.1795], ["N", 0.8333, 0.6667, 0.1795], ["N", 0.8333, 0.1667, 0.1795], ["Ga", 0.0, 0.5, 0.2211], ["Ga", 0.1667, 0.8333, 0.2211], ["Ga", 0.0, 0.0, 0.2211], ["Ga", 0.1667, 0.3333, 0.2211], ["Ga", 0.3333, 0.6667, 0.2211], ["Ga", 0.3333, 0.1667, 0.2211], ["Ga", 0.5, 0.5, 0.2211], ["Ga", 0.6667, 0.8333, 0.2211], ["Ga", 0.5, 0.0, 0.2211], ["Ga", 0.6667, 0.3333, 0.2211], ["Ga", 0.8333, 0.6667, 0.2211], ["Ga", 0.8333, 0.1667, 0.2211], ["N", 0.1667, 0.6667, 0.2347], ["N", 0.3333, 1.0, 0.2347], ["N", 0.1667, 0.1667, 0.2347], ["N", 0.3333, 0.5, 0.2347], ["N", 0.5, 0.8333, 0.2347], ["N", 0.5, 0.3333, 0.2347], ["N", 0.6667, 0.6667, 0.2347], ["N", 0.8333, 1.0, 0.2347], ["N", 0.6667, 0.1667, 0.2347], ["N", 0.8333, 0.5, 0.2347], ["N", 0.0, 0.8333, 0.2347], ["N", 1.0, 0.3333, 0.2347], ["H", 0.3333, 1.0, 0.2564], ["H", 0.1667, 0.1667, 0.2564], ["H", 0.3333, 0.5, 0.2564], ["H", 0.5, 0.8333, 0.2564], ["H", 0.6667, 0.6667, 0.2564], ["H", 0.6667, 0.1667, 0.2564], ["H", 0.8333, 0.5, 0.2564], ["H", 0.0, 0.8333, 0.2564], ["H", 1.0, 0.3333, 0.2564], ["Hf", 0.9752, 0.321, 0.9349], ["Hf", 0.9191, 0.4105, 0.8297], ["O", 0.42, 0.1937, 0.6863], ["O", 0.7303, 0.3528, 0.6925], ["O", 0.683, 0.5131, 0.9122], ["O", 0.0926, 0.4168, 0.7368], ["O", 0.4357, 0.0093, 0.8633], ["O", 0.5167, 0.2727, 0.7479], ["O", 0.4977, 0.0299, 0.964], ["O", 0.3788, 0.7426, 0.7452], ["Hf", 0.3272, 0.1, 0.8829], ["Hf", 0.6128, 0.1589, 0.9347], ["O", 0.6414, 0.5754, 0.8536], ["O", 0.8333, 0.8681, 0.9133], ["O", 0.2068, 0.2618, 0.799], ["O", 0.5041, 0.0111, 0.7563], ["O", 0.4792, 0.1721, 0.9114], ["O", 0.2786, 0.7384, 0.8517], ["O", 0.4756, 0.4843, 0.6359], ["Hf", 0.0017, 0.1792, 0.6574], ["O", 0.8459, 0.6541, 0.6872], ["Hf", 0.3557, 0.2378, 0.7779], ["O", 0.9558, 0.5789, 0.8558], ["O", 0.6144, 0.0057, 0.8064], ["O", 0.1203, 0.6946, 0.7455], ["O", 0.6296, 0.0073, 0.6947], ["Hf", 0.9896, 0.8261, 0.9212], ["O", 0.3538, 0.6735, 0.6348], ["O", 0.1228, 0.464, 0.9084], ["Y", 0.5071, 0.863, 0.8814], ["Hf", 0.8226, 0.5, 0.9352], ["O", 0.8464, 0.6655, 0.6355], ["O", 0.0077, 0.5122, 0.6366], ["O", 0.195, 0.9494, 0.7268], ["O", 0.8183, 0.1584, 0.9618], ["O", 0.3436, 0.3945, 0.919], ["Hf", 0.855, 0.8286, 0.6637], ["O", 0.1308, 0.3118, 0.9595], ["O", 0.9711, 0.7679, 0.7981], ["O", 0.18, 0.9849, 0.9198], ["Hf", 0.26, 0.6174, 0.8203], ["O", 0.8257, 0.1662, 0.7386], ["O", 0.4891, 0.0163, 0.6384], ["O", 0.8054, 0.4709, 0.8049], ["O", 0.2275, 0.2167, 0.744], ["Y", 0.6826, 0.1571, 0.6616], ["O", 0.2926, 0.574, 0.6858], ["O", 0.9784, 0.8581, 0.875], ["Hf", 0.8017, 0.0854, 0.8275], ["O", 0.4492, 0.6814, 0.7996], ["O", 0.6411, 0.0012, 0.9165], ["O", 0.0626, 0.9031, 0.6827], ["Hf", 0.8476, 0.511, 0.6599], ["O", 0.6649, 0.8218, 0.9641], ["O", 0.958, 0.1461, 0.9151], ["O", 0.9933, 0.1491, 0.8469], ["O", 0.6735, 0.3418, 0.9612], ["Y", 0.5102, 0.6573, 0.6663], ["Hf", 0.9453, 0.598, 0.7755], ["Hf", 0.5246, 0.4869, 0.8898], ["O", 0.3575, 0.5094, 0.8399], ["O", 0.4998, 0.194, 0.8048], ["Hf", 0.7538, 0.9678, 0.7165], ["O", 0.1088, 0.4658, 0.8491], ["O", 0.3437, 0.6345, 0.9626], ["O", 0.8866, 0.26, 0.7971], ["Hf", 0.9029, 0.349, 0.7186], ["O", 0.1841, 0.8041, 0.6362], ["O", 0.6883, 0.8038, 0.6373], ["Y", 0.3055, 0.9811, 0.6649], ["O", 0.4975, 0.6552, 0.8982], ["O", 0.2382, 0.7803, 0.6917], ["O", 0.176, 0.2246, 0.6846], ["O", 0.686, 0.8537, 0.7541], ["O", 0.9554, 0.0065, 0.7419], ["O", 0.6985, 0.787, 0.6928], ["Hf", 0.3476, 0.313, 0.6598], ["Hf", 0.1237, 0.6125, 0.881], ["O", 0.4932, 0.432, 0.7897], ["Hf", 0.8619, 0.8477, 0.7752], ["Hf", 0.2958, 0.8998, 0.7572], ["Hf", 0.1148, 0.0726, 0.7148], ["O", 0.9191, 0.0245, 0.6884], ["O", 0.2516, 0.0657, 0.8412], ["Hf", 0.3757, 0.0112, 0.8219], ["O", 0.9002, 0.0201, 0.7963], ["O", 0.8112, 0.3245, 0.917], ["Hf", 0.2241, 0.6104, 0.7222], ["O", 0.1781, 0.321, 0.6358], ["O", 0.9009, 0.723, 0.7451], ["Y", 0.8654, 0.7005, 0.8409], ["O", 0.416, 0.3034, 0.8692], ["O", 0.3129, 0.1929, 0.9622], ["O", 0.8815, 0.6844, 0.9585], ["O", 0.3168, 0.1525, 0.6353], ["Hf", 0.5311, 0.8561, 0.776], ["O", 0.9984, 0.6522, 0.9111], ["O", 0.1626, 0.1524, 0.8884], ["O", 0.8279, 0.427, 0.7487], ["Hf", 0.1908, 0.6438, 0.6577], ["Hf", 0.5592, 0.3465, 0.7097], ["Y", 0.672, 0.231, 0.7769], ["Hf", 0.9383, 0.019, 0.8796], ["Hf", 0.5371, 0.5726, 0.8172], ["O", 0.0153, 0.5539, 0.6935], ["Hf", 0.3269, 0.5735, 0.924], ["O", 0.9166, 0.2711, 0.6807], ["O", 0.7395, 0.9455, 0.8612], ["O", 0.6989, 0.3515, 0.6368], ["Y", 0.2205, 0.2763, 0.8455], ["O", 0.7236, 0.7343, 0.8055], ["O", 0.7876, 0.2351, 0.8481], ["Hf", 0.0268, 0.7451, 0.711], ["O", 0.8343, 0.1479, 0.6331], ["O", 0.4896, 0.4595, 0.6907], ["O", 0.3046, 0.7284, 0.9051], ["O", 0.9957, 0.0051, 0.9579], ["Hf", 0.7823, 0.9747, 0.9398], ["O", 0.9816, 0.0003, 0.6361], ["O", 0.9765, 0.473, 0.9608], ["O", 0.08, 0.5525, 0.7978], ["Hf", 0.185, 0.1866, 0.9336], ["O", 0.3253, 0.8285, 0.797], ["O", 0.2648, 0.0215, 0.783], ["Y", 0.029, 0.2118, 0.7702]]}, "structure_after_r2scan": {"lattice_angstrom": [[9.567, 5.524, 0.0], [-9.567, 5.524, 0.0], [0.0, 0.0, 46.983]], "sites_fractional": [["Ga", 0.0009, 0.4995, 0.596], ["Ga", 0.1676, 0.829, 0.5973], ["Ga", 0.9997, 0.0005, 0.5971], ["Ga", 0.1701, 0.3346, 0.5962], ["Ga", 0.3397, 0.6691, 0.5957], ["Ga", 0.3307, 0.1628, 0.5961], ["Ga", 0.4991, 0.4988, 0.5969], ["Ga", 0.6713, 0.8315, 0.5988], ["Ga", 0.4977, 0.0006, 0.5994], ["Ga", 0.6694, 0.3356, 0.5974], ["Ga", 0.8345, 0.6671, 0.5962], ["Ga", 0.8311, 0.1619, 0.5947], ["N", 0.169, 0.6644, 0.583], ["N", 0.332, 0.9968, 0.5835], ["N", 0.1658, 0.1659, 0.5829], ["N", 0.3345, 0.5004, 0.5826], ["N", 0.5067, 0.8384, 0.5845], ["N", 0.5004, 0.3315, 0.584], ["N", 0.6663, 0.6636, 0.5833], ["N", 0.8325, 0.9957, 0.5825], ["N", 0.6645, 0.1665, 0.5838], ["N", 0.8357, 0.5009, 0.583], ["N", 0.0033, 0.8346, 0.584], ["N", 0.0009, 0.3328, 0.5835], ["Ga", 0.1671, 0.6666, 0.5417], ["Ga", 0.3335, 0.9994, 0.5422], ["Ga", 0.1662, 0.1662, 0.5418], ["Ga", 0.3335, 0.5, 0.5416], ["Ga", 0.5021, 0.8353, 0.5427], ["Ga", 0.5003, 0.3333, 0.5423], ["Ga", 0.6664, 0.6666, 0.5421], ["Ga", 0.8329, 0.9985, 0.5417], ["Ga", 0.6654, 0.1663, 0.5423], ["Ga", 0.8334, 0.5001, 0.5417], ["Ga", 0.0009, 0.834, 0.5423], ["Ga", 0.0005, 0.3336, 0.5418], ["N", 0.0, 0.5, 0.5283], ["N", 0.1667, 0.8333, 0.5283], ["N", 0.0, 0.0, 0.5283], ["N", 0.1667, 0.3333, 0.5283], ["N", 0.3333, 0.6667, 0.5283], ["N", 0.3333, 0.1667, 0.5283], ["N", 0.5, 0.5, 0.5283], ["N", 0.6667, 0.8333, 0.5283], ["N", 0.5, 0.0, 0.5283], ["N", 0.6667, 0.3333, 0.5283], ["N", 0.8333, 0.6667, 0.5283], ["N", 0.8333, 0.1667, 0.5283], ["Ga", 0.0, 0.5, 0.4866], ["Ga", 0.1667, 0.8333, 0.4866], ["Ga", 0.0, 0.0, 0.4866], ["Ga", 0.1667, 0.3333, 0.4866], ["Ga", 0.3333, 0.6667, 0.4866], ["Ga", 0.3333, 0.1667, 0.4866], ["Ga", 0.5, 0.5, 0.4866], ["Ga", 0.6667, 0.8333, 0.4866], ["Ga", 0.5, 0.0, 0.4866], ["Ga", 0.6667, 0.3333, 0.4866], ["Ga", 0.8333, 0.6667, 0.4866], ["Ga", 0.8333, 0.1667, 0.4866], ["N", 0.1667, 0.6667, 0.473], ["N", 0.3333, 1.0, 0.473], ["N", 0.1667, 0.1667, 0.473], ["N", 0.3333, 0.5, 0.473], ["N", 0.5, 0.8333, 0.473], ["N", 0.5, 0.3333, 0.473], ["N", 0.6667, 0.6667, 0.473], ["N", 0.8333, 1.0, 0.473], ["N", 0.6667, 0.1667, 0.473], ["N", 0.8333, 0.5, 0.473], ["N", 0.0, 0.8333, 0.473], ["N", 1.0, 0.3333, 0.473], ["Ga", 0.1667, 0.6667, 0.4313], ["Ga", 0.3333, 1.0, 0.4313], ["Ga", 0.1667, 0.1667, 0.4313], ["Ga", 0.3333, 0.5, 0.4313], ["Ga", 0.5, 0.8333, 0.4313], ["Ga", 0.5, 0.3333, 0.4313], ["Ga", 0.6667, 0.6667, 0.4313], ["Ga", 0.8333, 1.0, 0.4313], ["Ga", 0.6667, 0.1667, 0.4313], ["Ga", 0.8333, 0.5, 0.4313], ["Ga", 0.0, 0.8333, 0.4313], ["Ga", 1.0, 0.3333, 0.4313], ["N", 0.0, 0.5, 0.4177], ["N", 0.1667, 0.8333, 0.4177], ["N", 0.0, 0.0, 0.4177], ["N", 0.1667, 0.3333, 0.4177], ["N", 0.3333, 0.6667, 0.4177], ["N", 0.3333, 0.1667, 0.4177], ["N", 0.5, 0.5, 0.4177], ["N", 0.6667, 0.8333, 0.4177], ["N", 0.5, 0.0, 0.4177], ["N", 0.6667, 0.3333, 0.4177], ["N", 0.8333, 0.6667, 0.4177], ["N", 0.8333, 0.1667, 0.4177], ["Ga", 0.0, 0.5, 0.3761], ["Ga", 0.1667, 0.8333, 0.3761], ["Ga", 0.0, 0.0, 0.3761], ["Ga", 0.1667, 0.3333, 0.3761], ["Ga", 0.3333, 0.6667, 0.3761], ["Ga", 0.3333, 0.1667, 0.3761], ["Ga", 0.5, 0.5, 0.3761], ["Ga", 0.6667, 0.8333, 0.3761], ["Ga", 0.5, 0.0, 0.3761], ["Ga", 0.6667, 0.3333, 0.3761], ["Ga", 0.8333, 0.6667, 0.3761], ["Ga", 0.8333, 0.1667, 0.3761], ["N", 0.1667, 0.6667, 0.3624], ["N", 0.3333, 1.0, 0.3624], ["N", 0.1667, 0.1667, 0.3624], ["N", 0.3333, 0.5, 0.3624], ["N", 0.5, 0.8333, 0.3624], ["N", 0.5, 0.3333, 0.3624], ["N", 0.6667, 0.6667, 0.3624], ["N", 0.8333, 1.0, 0.3624], ["N", 0.6667, 0.1667, 0.3624], ["N", 0.8333, 0.5, 0.3624], ["N", 0.0, 0.8333, 0.3624], ["N", 1.0, 0.3333, 0.3624], ["H", 0.3333, 1.0, 0.3407], ["H", 0.1667, 0.1667, 0.3407], ["H", 0.3333, 0.5, 0.3407], ["H", 0.5, 0.8333, 0.3407], ["H", 0.6667, 0.6667, 0.3407], ["H", 0.6667, 0.1667, 0.3407], ["H", 0.8333, 0.5, 0.3407], ["H", 0.0, 0.8333, 0.3407], ["H", 1.0, 0.3333, 0.3407], ["Ga", 0.9966, 0.4984, 0.9992], ["Ga", 0.1669, 0.8352, 0.0062], ["Ga", 0.0001, 0.0047, 0.9972], ["Ga", 0.1623, 0.3305, 0.9986], ["Ga", 0.3369, 0.6675, 0.9994], ["Ga", 0.3299, 0.1685, 0.9985], ["Ga", 0.4986, 0.4987, 0.006], ["Ga", 0.6632, 0.8332, 0.0015], ["Ga", 0.5007, 0.003, 0.0006], ["Ga", 0.6677, 0.3346, 1.0], ["Ga", 0.8384, 0.6716, 0.9974], ["Ga", 0.8309, 0.168, 0.0011], ["N", 0.1667, 0.6664, 0.0127], ["N", 0.3316, 0.0035, 0.014], ["N", 0.1631, 0.1668, 0.0137], ["N", 0.3302, 0.4962, 0.0139], ["N", 0.4971, 0.8344, 0.0145], ["N", 0.4993, 0.3318, 0.0137], ["N", 0.6689, 0.6654, 0.0133], ["N", 0.8339, 0.0011, 0.0138], ["N", 0.6671, 0.1701, 0.0149], ["N", 0.8339, 0.5049, 0.0134], ["N", 1.0, 0.8377, 0.013], ["N", 0.9999, 0.3351, 0.0139], ["Ga", 0.1664, 0.6649, 0.0553], ["Ga", 0.3346, 0.0022, 0.0557], ["Ga", 0.1655, 0.1665, 0.0546], ["Ga", 0.331, 0.4985, 0.0556], ["Ga", 0.4996, 0.8338, 0.0554], ["Ga", 0.5, 0.3315, 0.0555], ["Ga", 0.6686, 0.6675, 0.0555], ["Ga", 0.8346, 0.0011, 0.0549], ["Ga", 0.6674, 0.1674, 0.0555], ["Ga", 0.8334, 0.5008, 0.0546], ["Ga", 0.9982, 0.8345, 0.0552], ["Ga", 0.0001, 0.3332, 0.055], ["N", 0.0, 0.5, 0.0689], ["N", 0.1667, 0.8333, 0.0689], ["N", 0.0, 0.0, 0.0689], ["N", 0.1667, 0.3333, 0.0689], ["N", 0.3333, 0.6667, 0.0689], ["N", 0.3333, 0.1667, 0.0689], ["N", 0.5, 0.5, 0.0689], ["N", 0.6667, 0.8333, 0.0689], ["N", 0.5, 0.0, 0.0689], ["N", 0.6667, 0.3333, 0.0689], ["N", 0.8333, 0.6667, 0.0689], ["N", 0.8333, 0.1667, 0.0689], ["Ga", 0.0, 0.5, 0.1106], ["Ga", 0.1667, 0.8333, 0.1106], ["Ga", 0.0, 0.0, 0.1106], ["Ga", 0.1667, 0.3333, 0.1106], ["Ga", 0.3333, 0.6667, 0.1106], ["Ga", 0.3333, 0.1667, 0.1106], ["Ga", 0.5, 0.5, 0.1106], ["Ga", 0.6667, 0.8333, 0.1106], ["Ga", 0.5, 0.0, 0.1106], ["Ga", 0.6667, 0.3333, 0.1106], ["Ga", 0.8333, 0.6667, 0.1106], ["Ga", 0.8333, 0.1667, 0.1106], ["N", 0.1667, 0.6667, 0.1242], ["N", 0.3333, 1.0, 0.1242], ["N", 0.1667, 0.1667, 0.1242], ["N", 0.3333, 0.5, 0.1242], ["N", 0.5, 0.8333, 0.1242], ["N", 0.5, 0.3333, 0.1242], ["N", 0.6667, 0.6667, 0.1242], ["N", 0.8333, 1.0, 0.1242], ["N", 0.6667, 0.1667, 0.1242], ["N", 0.8333, 0.5, 0.1242], ["N", 0.0, 0.8333, 0.1242], ["N", 1.0, 0.3333, 0.1242], ["Ga", 0.1667, 0.6667, 0.1658], ["Ga", 0.3333, 1.0, 0.1658], ["Ga", 0.1667, 0.1667, 0.1658], ["Ga", 0.3333, 0.5, 0.1658], ["Ga", 0.5, 0.8333, 0.1658], ["Ga", 0.5, 0.3333, 0.1658], ["Ga", 0.6667, 0.6667, 0.1658], ["Ga", 0.8333, 1.0, 0.1658], ["Ga", 0.6667, 0.1667, 0.1658], ["Ga", 0.8333, 0.5, 0.1658], ["Ga", 0.0, 0.8333, 0.1658], ["Ga", 1.0, 0.3333, 0.1658], ["N", 0.0, 0.5, 0.1795], ["N", 0.1667, 0.8333, 0.1795], ["N", 0.0, 0.0, 0.1795], ["N", 0.1667, 0.3333, 0.1795], ["N", 0.3333, 0.6667, 0.1795], ["N", 0.3333, 0.1667, 0.1795], ["N", 0.5, 0.5, 0.1795], ["N", 0.6667, 0.8333, 0.1795], ["N", 0.5, 0.0, 0.1795], ["N", 0.6667, 0.3333, 0.1795], ["N", 0.8333, 0.6667, 0.1795], ["N", 0.8333, 0.1667, 0.1795], ["Ga", 0.0, 0.5, 0.2211], ["Ga", 0.1667, 0.8333, 0.2211], ["Ga", 0.0, 0.0, 0.2211], ["Ga", 0.1667, 0.3333, 0.2211], ["Ga", 0.3333, 0.6667, 0.2211], ["Ga", 0.3333, 0.1667, 0.2211], ["Ga", 0.5, 0.5, 0.2211], ["Ga", 0.6667, 0.8333, 0.2211], ["Ga", 0.5, 0.0, 0.2211], ["Ga", 0.6667, 0.3333, 0.2211], ["Ga", 0.8333, 0.6667, 0.2211], ["Ga", 0.8333, 0.1667, 0.2211], ["N", 0.1667, 0.6667, 0.2347], ["N", 0.3333, 1.0, 0.2347], ["N", 0.1667, 0.1667, 0.2347], ["N", 0.3333, 0.5, 0.2347], ["N", 0.5, 0.8333, 0.2347], ["N", 0.5, 0.3333, 0.2347], ["N", 0.6667, 0.6667, 0.2347], ["N", 0.8333, 1.0, 0.2347], ["N", 0.6667, 0.1667, 0.2347], ["N", 0.8333, 0.5, 0.2347], ["N", 0.0, 0.8333, 0.2347], ["N", 1.0, 0.3333, 0.2347], ["H", 0.3333, 1.0, 0.2564], ["H", 0.1667, 0.1667, 0.2564], ["H", 0.3333, 0.5, 0.2564], ["H", 0.5, 0.8333, 0.2564], ["H", 0.6667, 0.6667, 0.2564], ["H", 0.6667, 0.1667, 0.2564], ["H", 0.8333, 0.5, 0.2564], ["H", 0.0, 0.8333, 0.2564], ["H", 1.0, 0.3333, 0.2564], ["Hf", 0.9755, 0.3265, 0.9345], ["Hf", 0.9169, 0.4207, 0.8299], ["O", 0.4256, 0.2017, 0.6854], ["O", 0.7299, 0.3594, 0.6924], ["O", 0.6804, 0.5194, 0.9128], ["O", 0.0898, 0.4228, 0.7369], ["O", 0.4349, 0.0157, 0.8626], ["O", 0.5149, 0.2781, 0.7469], ["O", 0.4974, 0.035, 0.9639], ["O", 0.3766, 0.7476, 0.7458], ["Hf", 0.3284, 0.1063, 0.8823], ["Hf", 0.6131, 0.1641, 0.9345], ["O", 0.637, 0.5813, 0.8534], ["O", 0.8329, 0.8742, 0.913], ["O", 0.2035, 0.2649, 0.798], ["O", 0.5015, 0.0161, 0.7561], ["O", 0.4792, 0.1757, 0.9113], ["O", 0.2799, 0.7443, 0.8522], ["O", 0.4729, 0.4859, 0.6357], ["Hf", 0.9979, 0.1826, 0.6577], ["O", 0.842, 0.6572, 0.6872], ["Hf", 0.3547, 0.2451, 0.7769], ["O", 0.9553, 0.5886, 0.8565], ["O", 0.6118, 0.0161, 0.8065], ["O", 0.118, 0.7007, 0.7454], ["O", 0.6243, 0.0101, 0.6948], ["Hf", 0.9891, 0.8326, 0.9207], ["O", 0.3512, 0.6752, 0.6349], ["O", 0.1225, 0.4707, 0.9084], ["Y", 0.5046, 0.8697, 0.8811], ["Hf", 0.8224, 0.5061, 0.9348], ["O", 0.8475, 0.6703, 0.6354], ["O", 0.0075, 0.5169, 0.6365], ["O", 0.1929, 0.9549, 0.7265], ["O", 0.8183, 0.1627, 0.9617], ["O", 0.3412, 0.4009, 0.9186], ["Hf", 0.8517, 0.8321, 0.664], ["O", 0.1288, 0.3146, 0.9596], ["O", 0.9711, 0.7798, 0.7979], ["O", 0.1797, 0.9902, 0.9192], ["Hf", 0.2575, 0.6239, 0.8204], ["O", 0.818, 0.1732, 0.7389], ["O", 0.4876, 0.0213, 0.6382], ["O", 0.8066, 0.4891, 0.8061], ["O", 0.2262, 0.2227, 0.743], ["Y", 0.6791, 0.1621, 0.662], ["O", 0.2905, 0.5789, 0.6861], ["O", 0.9774, 0.8642, 0.8746], ["Hf", 0.8005, 0.0957, 0.8277], ["O", 0.4485, 0.691, 0.8005], ["O", 0.641, 0.0067, 0.9164], ["O", 0.0588, 0.9065, 0.6826], ["Hf", 0.8472, 0.5158, 0.66], ["O", 0.6647, 0.8267, 0.9638], ["O", 0.959, 0.152, 0.915], ["O", 0.9925, 0.1547, 0.8465], ["O", 0.6739, 0.3468, 0.9613], ["Y", 0.5068, 0.6594, 0.6667], ["Hf", 0.9429, 0.6074, 0.7757], ["Hf", 0.524, 0.4935, 0.8896], ["O", 0.3512, 0.5099, 0.8388], ["O", 0.5019, 0.2048, 0.8037], ["Hf", 0.7498, 0.9725, 0.7165], ["O", 0.1062, 0.4748, 0.8492], ["O", 0.3456, 0.6383, 0.9626], ["O", 0.8844, 0.27, 0.7974], ["Hf", 0.9006, 0.3558, 0.7189], ["O", 0.1842, 0.8089, 0.6363], ["O", 0.685, 0.8045, 0.6373], ["Y", 0.3032, 0.9853, 0.6654], ["O", 0.4955, 0.6616, 0.8975], ["O", 0.2366, 0.7845, 0.6918], ["O", 0.1727, 0.2242, 0.6842], ["O", 0.6819, 0.8596, 0.7541], ["O", 0.9518, 0.0159, 0.7421], ["O", 0.6951, 0.7917, 0.693], ["Hf", 0.3446, 0.3155, 0.6598], ["Hf", 0.1234, 0.6195, 0.881], ["O", 0.4894, 0.4407, 0.7884], ["Hf", 0.8588, 0.8562, 0.7754], ["Hf", 0.2932, 0.905, 0.7571], ["Hf", 0.1105, 0.0763, 0.715], ["O", 0.9143, 0.0281, 0.6883], ["O", 0.2556, 0.0781, 0.8405], ["Hf", 0.3797, 0.0223, 0.821], ["O", 0.8944, 0.0277, 0.7962], ["O", 0.8108, 0.3299, 0.9171], ["Hf", 0.2231, 0.6165, 0.7225], ["O", 0.1743, 0.3234, 0.6357], ["O", 0.8998, 0.7327, 0.7449], ["Y", 0.8612, 0.7043, 0.8401], ["O", 0.4164, 0.3097, 0.8695], ["O", 0.3131, 0.1987, 0.9619], ["O", 0.8808, 0.6881, 0.9588], ["O", 0.3126, 0.1541, 0.6352], ["Hf", 0.529, 0.863, 0.7765], ["O", 0.9977, 0.6579, 0.9115], ["O", 0.1616, 0.1574, 0.8881], ["O", 0.8269, 0.4358, 0.7489], ["Hf", 0.1899, 0.6485, 0.658], ["Hf", 0.5595, 0.3554, 0.7093], ["Y", 0.6702, 0.2331, 0.7753], ["Hf", 0.9378, 0.0255, 0.8791], ["Hf", 0.5333, 0.5777, 0.8168], ["O", 0.0135, 0.5595, 0.6933], ["Hf", 0.3271, 0.582, 0.9236], ["O", 0.9136, 0.2749, 0.6811], ["O", 0.7384, 0.9538, 0.8611], ["O", 0.7002, 0.3566, 0.6365], ["Y", 0.2201, 0.277, 0.8445], ["O", 0.7196, 0.7391, 0.8049], ["O", 0.7895, 0.2456, 0.8488], ["Hf", 0.0235, 0.7496, 0.7111], ["O", 0.8304, 0.1511, 0.6333], ["O", 0.4832, 0.4631, 0.6905], ["O", 0.3034, 0.7368, 0.9057], ["O", 0.995, 0.0075, 0.9579], ["Hf", 0.7821, 0.9796, 0.9395], ["O", 0.9785, 0.0041, 0.6361], ["O", 0.9768, 0.4775, 0.9608], ["O", 0.0781, 0.5623, 0.7978], ["Hf", 0.1866, 0.1942, 0.9329], ["O", 0.3239, 0.8359, 0.7971], ["O", 0.2659, 0.0295, 0.7826], ["Y", 0.0256, 0.2192, 0.7701]]}, "definitions": "The barrier for holes is the channel's valence edge less the insulator's, and that for electrons is the insulator's conduction edge less the channel's. By our own rule, the glass's valence edge passes over one filled level for every 20 anions, which in oxides usually puts it 0.2 to 0.7 eV under the highest, and with nitrogen can put it further. Its conduction edge passes over up to as many empty levels that are spread over fewer than ten atoms.", "run_times": ["r²SCAN and HSE06 on the channel's crystal (4 atoms): 11 s on 16 vCPUs (Intel Xeon).", "melt, quench and vibrations of the glass with PET-MAD, 6 runs (87 atoms): 1,227 to 1,283 s each on 4 vCPUs (AMD EPYC).", "r²SCAN relaxation of the glass in the DFT code, 6 runs (87 atoms): 89 to 566 s each on 16 vCPUs (AMD EPYC, Intel Xeon).", "levels of the glass in the DFT code, once with HSE06 and twice with dielectric-dependent PBE0, 6 runs (87 atoms): 328 to 394 s each on 16 vCPUs (AMD EPYC).", "melt and quench of the insulator on the channel with PET-MAD, 10 runs (293 atoms): 897 to 1,518 s each on 16 vCPUs (AMD EPYC, Intel Xeon).", "r²SCAN relaxation of the stack in the DFT code, 10 runs (383 atoms): 543 to 1,703 s each on 16 vCPUs (Intel Xeon)."]}